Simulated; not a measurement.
{"series": "Ru(acac)(CO)* → Ru(CO)* + acac* (acac is acetylacetonate, C5H7O2), on the clean faces of conductors", "what_changes": "the face", "about": "These values are gathered from the members' own records, and the series may have further members that aren't given here. A pair of members is compared in the methods that have both. The methods disagree on it if two put it in opposite orders, each by more than any stated margin, and it's otherwise too close to tell if one is within that margin. Signs are counted likewise. A percentage is null where the mean size is within the margin. Agreement between methods doesn't show that they're right.", "quantities": [{"quantity": "the reaction's energy, in eV", "methods_and_checks": ["Plane-wave PAW DFT. rev-vdW-DF2 made the structures and vibrations, from starts that learned potentials proposed, and r²SCAN+rVV10, optB88-vdW and RPBE are single points on those structures. optB88-vdW is close kin to rev-vdW-DF2, so their agreement shows little, and RPBE has no dispersion, so it binds large fragments too weakly. A star marks what is adsorbed. Each fragment is alone in its cell on a clean face, where a film that grows is crowded and rough. Energies are electronic, with no zero-point energy unless they say so. Against 9 binding energies of H, O and small molecules on Ru, Rh and Ir, derived from measurements, the mean absolute error was 0.33 eV (29% of the mean size) in rev-vdW-DF2, 0.49 (43%) in r²SCAN+rVV10, 0.33 (29%) in optB88-vdW and 0.29 (25%) in RPBE. In rev-vdW-DF2, all of them were too strong. RPBE's error is mostly that of NH₃ and two alkanes, which it binds too weakly or not at all. In rev-vdW-DF2, 7 differences between them of over 0.2 eV (0.61 on average) were 25% off, and 100% had the right sign. So rev-vdW-DF2 missed our pass mark (0.2 eV and 25%, with differences under 50% off and 85% right in sign). Trends between faces are barely tested. No measured case had a halogen, a precursor or a large ligand, or was on Mo or a compound. In all 26 whole reactions that were checked against tabulated enthalpies (of metal halides, carbonyls and RuO₄), all four methods put the way from the gaseous precursor to the film too far uphill, by a mean 1.6 to 1.9 eV a molecule (47% to 57% of the mean size). Their spread doesn't show this error, and how it's shared among the steps is unknown."], "members": [{"member": "CsCl-type RuSi(110)", "rev-vdW-DF2": 0.95, "r²SCAN+rVV10": 1.06, "optB88-vdW": 0.91, "RPBE": 0.79}, {"member": "Ru(0001)", "rev-vdW-DF2": 0.14, "r²SCAN+rVV10": 0.09, "optB88-vdW": 0.3, "RPBE": 0.92}, {"member": "Ru(10-11)", "rev-vdW-DF2": -0.13, "r²SCAN+rVV10": -0.13, "optB88-vdW": -0.08, "RPBE": 0.0}, {"member": "Ru(10-15)", "rev-vdW-DF2": -0.15, "r²SCAN+rVV10": -0.15, "optB88-vdW": -0.14, "RPBE": -0.32}, {"member": "RuAl(100)", "rev-vdW-DF2": 0.42, "r²SCAN+rVV10": 0.88, "optB88-vdW": 0.35, "RPBE": 0.05}, {"member": "RuAl(110)", "rev-vdW-DF2": 0.42, "r²SCAN+rVV10": 0.42, "optB88-vdW": 0.42, "RPBE": 0.4}], "agreement": {"margin": 0.05, "all methods but RPBE": {"on_each_member's_sign": {"agree": 6, "disagree": 0}, "on_each_pair's_order": {"agree": 12, "disagree": 1, "too_close_to_tell": 2}}, "all methods": {"on_each_member's_sign": {"agree": 4, "disagree": 0, "too_close_to_tell": 2}, "on_each_pair's_order": {"agree": 9, "disagree": 4, "too_close_to_tell": 2}}, "r²SCAN+rVV10 against rev-vdW-DF2": {"on_each_member's_sign": {"agree": 6, "disagree": 0}, "on_each_pair's_order": {"agree": 13, "disagree": 0, "too_close_to_tell": 2}, "mean_difference": 0.0867, "mean_absolute_difference_as_percent_of_the_mean_size": 28.1, "mean_absolute_difference_in_changes_between_members_as_percent_of_their_mean_size": 38.8}, "optB88-vdW against rev-vdW-DF2": {"on_each_member's_sign": {"agree": 6, "disagree": 0}, "on_each_pair's_order": {"agree": 12, "disagree": 0, "too_close_to_tell": 3}, "mean_difference": 0.0183, "mean_absolute_difference_as_percent_of_the_mean_size": 14.9, "mean_absolute_difference_in_changes_between_members_as_percent_of_their_mean_size": 19.2}, "RPBE against rev-vdW-DF2": {"on_each_member's_sign": {"agree": 4, "disagree": 0, "too_close_to_tell": 2}, "on_each_pair's_order": {"agree": 9, "disagree": 3, "too_close_to_tell": 3}, "mean_difference": 0.0317, "mean_absolute_difference_as_percent_of_the_mean_size": 73.8, "mean_absolute_difference_in_changes_between_members_as_percent_of_their_mean_size": 91.4}}}, {"quantity": "the barrier, as the rise from the reactants to the highest of them, the top and the products, in eV", "methods_and_checks": ["Plane-wave PAW DFT. rev-vdW-DF2 made the structures and vibrations, from starts that learned potentials proposed, and r²SCAN+rVV10, optB88-vdW and RPBE are single points on those structures. optB88-vdW is close kin to rev-vdW-DF2, so their agreement shows little, and RPBE has no dispersion, so it binds large fragments too weakly. A star marks what is adsorbed. Each fragment is alone in its cell on a clean face, where a film that grows is crowded and rough. Energies are electronic, with no zero-point energy unless they say so. Against 15 barriers of small molecules on Ru, Rh, Ir and NiAl, derived from measurements (three are those of functionals that match molecular beams, one of them RPBE), the mean absolute error was 0.41 eV (46% of the mean size) in rev-vdW-DF2, 0.50 (55%) in r²SCAN+rVV10, 0.35 (39%) in optB88-vdW and 0.16 (18%) in RPBE. On average rev-vdW-DF2 put the 7 from the gas 0.56 eV (77%) too low, the 5 splittings on the surface 0.29 eV (31%) too low and the 3 recombinations 0.28 eV (22%) too high. In rev-vdW-DF2, 29 differences between them of over 0.2 eV (0.87 on average) were 58% off, and 86% had the right sign. So rev-vdW-DF2 missed our pass mark (0.2 eV and 25%, with differences under 50% off and 85% right in sign). RPBE met it. Trends between faces are barely tested. No measured case had a halogen, a precursor or a large ligand, or was on Mo or a silicide. In all 26 whole reactions that were checked against tabulated enthalpies (of metal halides, carbonyls and RuO₄), all four methods put the way from the gaseous precursor to the film too far uphill, by a mean 1.6 to 1.9 eV a molecule (47% to 57% of the mean size). Their spread doesn't show this error, and how it's shared among the steps is unknown."], "members": [{"member": "CsCl-type RuSi(110)", "rev-vdW-DF2": 1.19, "r²SCAN+rVV10": 1.3, "optB88-vdW": 0.97, "RPBE": 0.79}, {"member": "Ru(0001)", "rev-vdW-DF2": 0.8, "r²SCAN+rVV10": 0.65, "optB88-vdW": 1.04, "RPBE": 1.8}, {"member": "Ru(10-11)", "rev-vdW-DF2": 0.87, "r²SCAN+rVV10": 0.94, "optB88-vdW": 0.78, "RPBE": 0.76}, {"member": "Ru(10-15)", "rev-vdW-DF2": 0.49, "r²SCAN+rVV10": 0.56, "optB88-vdW": 0.48, "RPBE": 0.42}, {"member": "RuAl(100)", "rev-vdW-DF2": 0.42, "r²SCAN+rVV10": 0.88, "optB88-vdW": 0.35, "RPBE": 0.05}, {"member": "RuAl(110)", "note": "On a rigid slab the saddle has no imaginary mode, so its lowest one is left out of the rates.", "rev-vdW-DF2": 0.76, "r²SCAN+rVV10": 0.87, "optB88-vdW": 0.74, "RPBE": 0.71}], "agreement": {"margin": 0.05, "all methods but RPBE": {"on_each_member's_sign": {"agree": 6, "disagree": 0}, "on_each_pair's_order": {"agree": 8, "disagree": 5, "too_close_to_tell": 2}}, "all methods": {"on_each_member's_sign": {"agree": 5, "disagree": 0, "too_close_to_tell": 1}, "on_each_pair's_order": {"agree": 7, "disagree": 5, "too_close_to_tell": 3}}, "r²SCAN+rVV10 against rev-vdW-DF2": {"on_each_member's_sign": {"agree": 6, "disagree": 0}, "on_each_pair's_order": {"agree": 11, "disagree": 2, "too_close_to_tell": 2}, "mean_difference": 0.112, "mean_absolute_difference_as_percent_of_the_mean_size": 21.4, "mean_absolute_difference_in_changes_between_members_as_percent_of_their_mean_size": 63.8}, "optB88-vdW against rev-vdW-DF2": {"on_each_member's_sign": {"agree": 6, "disagree": 0}, "on_each_pair's_order": {"agree": 11, "disagree": 2, "too_close_to_tell": 2}, "mean_difference": -0.0283, "mean_absolute_difference_as_percent_of_the_mean_size": 14.3, "mean_absolute_difference_in_changes_between_members_as_percent_of_their_mean_size": 51.5}, "RPBE against rev-vdW-DF2": {"on_each_member's_sign": {"agree": 5, "disagree": 0, "too_close_to_tell": 1}, "on_each_pair's_order": {"agree": 10, "disagree": 2, "too_close_to_tell": 3}, "mean_difference": 0.0, "mean_absolute_difference_as_percent_of_the_mean_size": 44.2, "mean_absolute_difference_in_changes_between_members_as_percent_of_their_mean_size": 159.0}}}]}